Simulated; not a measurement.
{"formula": "YRuRh", "space_group": "Imma", "property": "band gap", "method": {"name": "HSE06, without phonons or spin–orbit coupling", "program": "dft", "known_error": "In our tests HSE06 closed several narrow gaps, of up to 0.3 eV, and an optical one of 0.75 eV. A zero can also be false where the real crystal has a lower symmetry."}, "structure": {"cell": {"a": 4.987, "b": 5.407, "c": 7.857}, "sites": [["Y", "4e", 0, 0.25, 0.6205], ["Ru", "4c", 0.25, 0.25, 0.25], ["Rh", "4a", 0, 0, 0]], "relaxed_in": "r²SCAN", "starting_structure": "a calculated one from the Alexandria database"}, "values": {"band_gap_eV": 0.0}, "ground_state": {"method": "r²SCAN", "program": "dft", "energy_above_hull_meV_per_atom": 43, "band_gap_eV": 0.0, "magnetic_order": "none"}, "run_times": {"this_property": ["HSE06 single point with band energies (6 atoms, 180 k-points, bands at 10 k-points): 19 s on 16 vCPUs (AMD EPYC)."]}}